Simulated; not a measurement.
{"formula": "Sr2Ca(BO3)2", "space_group": "C2/m", "property": "surface energy and band edges", "of": {"face": "(2 0 -1)", "termination": "O, with B at 0.29 Å beneath it as cut"}, "method": {"name": "r²SCAN on a slab, with HSE06 for the band edges that are marked so", "program": "dft", "known_error": "In our tests on ten faces, ionisation energies were on average 0.4 eV off in HSE06 and 0.8 in r²SCAN, and up to 1.1 and 1.7 too low (MgO), and seven faces' affinities 0.3 and 0.4 eV off on average, and up to 0.9 and 1.2; the surface energy is untested."}, "notes": ["The cut breaks 19.5 Sr–O (2.73 to 2.74 Å) and 6.5 B–O (1.37 Å) bonds per nm², for the two new faces together.", "The slab is bare and stoichiometric. A learned potential (PET-OMat) chose its cut and starting positions, from which r²SCAN relaxed it, with its middle held. A reconstruction may have been missed.", "The remaining notes are on the crystal's structure and ground state.", "The gap in r²SCAN is typically 20 to 30% too narrow, by our tests."], "caution": "Some of these results are doubtful; see the notes after them.", "values": {"surface_energy_J_per_m2": 0.76, "ionisation_energy_eV": 5.45, "electron_affinity_eV": 0.86, "ionisation_energy_hse06_eV": 6.24, "electron_affinity_hse06_eV": 0.56, "gap_at_face_eV": 4.59, "tensile_surface_stress_averaged_over_directions_N_per_m": 1.4, "outer_atoms_move_out_from_slab_middle_A": {"O": -0.28}}, "structure": {"cell": {"a": 9.281, "b": 5.287, "c": 6.437, "beta": 119.08}, "sites": [["Sr", "4i", 0.2048, 0, 0.6831], ["Ca", "2a", 0, 0, 0], ["B", "4i", 0.4513, 0, 0.2524], ["O", "4i", 0.2827, 0, 0.1508], ["O", "8j", 0.0387, 0.2752, 0.2984]], "relaxed_in": "r²SCAN", "starting_structure": "a calculated one, made by putting other elements into a structure from the Materials Project or the Crystallography Open Database and relaxing it with the learned potential PET-OMat", "slab": {"atoms": 55, "thickness_A": 22.4, "surface_cell": {"a": 5.29, "b": 6.4, "gamma": 114.4}}}, "ground_state": {"method": "r²SCAN", "program": "dft", "energy_above_hull_meV_per_atom": 4, "magnetic_order": "none"}, "notes_on_the_results": {"notes": ["Relaxing forms new B–O bonds of 1.38 Å in place of severed ones.", "It moves B atoms by up to 1.2 Å, so the values are of a face that has rearranged, and may no longer end as it was cut.", "Another cut of this face gives 0.81 J/m²."]}, "run_times": {"this_property": ["The learned potential PET-OMat, first guess at the structure, which DFT may not use (11 atoms): 12 s on 4 vCPUs (Intel Xeon).", "The learned potential PET-OMat, screening and relaxations of candidate slabs, 3 runs (at most 128 atoms): from 42 s (1 face) to 5.5 min (12 faces) on 16 vCPUs, summing to 9.9 min.", "r²SCAN relaxation in a fixed cell, 2 runs (cell with vacuum): 22 s (22 atoms, 16 k-points, 6 steps) and 57 s (44 atoms, 6 k-points, 7 steps) on 4 vCPUs (Intel Xeon).", "r²SCAN relaxation in a fixed cell, 6 runs (cell with vacuum): from 15 s (55 atoms, 16 k-points, 6 steps) to 40 s (66 atoms, 6 k-points, 6 steps) on 16 vCPUs, summing to 2.5 min.", "r²SCAN single point, 10 runs: from 6 s (11 atoms, 80 k-points) to 56 s (33 atoms, 16 k-points, cell with vacuum) on 4 vCPUs, summing to 5.0 min.", "r²SCAN single point, 5 runs (cell with vacuum): from 7 s (44 atoms, 6 k-points) to 37 s (55 atoms, 16 k-points) on 16 vCPUs, summing to 96 s.", "r²SCAN single point with band energies, 4 runs (cell with vacuum): from 22 s to 2.3 min (both of those: 55 atoms, 16 k-points, bands at 26 k-points) on 16 vCPUs, summing to 3.7 min.", "r²SCAN single point with band energies, 2 runs (11 atoms, bands at 1 k-point): 7 s (36 k-points) and 9 s (60 k-points) on 4 vCPUs (Intel Xeon).", "HSE06 single point with band energies (11 atoms, 36 k-points, bands at 2 k-points): 4 s on 16 vCPUs (AMD EPYC).", "HSE06 single point, 4 runs (cell with vacuum): from 9 s (22 atoms, 9 k-points) to 1.8 min (44 atoms, 6 k-points) on 16 vCPUs, summing to 3.2 min.", "Together these used 6.0 vCPU-hours.", "These runs were for 4 cuts of its faces together."]}}